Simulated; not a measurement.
{"formula": "C5H4O2N2", "space_group": "P2_1/m", "property": "relaxed structure and formation energy", "method": {"name": "r²SCAN+rVV10", "program": "dft", "known_error": "On molecular and organic crystals with hydrogen in our tests, none with a Hubbard U, it put 14 formation energies 0.1 eV per atom below their measured enthalpies, and made volumes 5% too small, on average. Its competing phases and elements may have used any of our builds. Put on one zero, their energies agreed within 0.13 meV per atom in nine of ten, but about one magnetic run in fifty ended in another state."}, "notes": ["The hull is built from a list of measured and predicted phases of these elements, in the same method. Most of those were relaxed by a learned potential and then loosely by DFT, which in a few left the potential's cell as it was.", "The formation energy leaves out zero-point energy, which matters with so much hydrogen.", "The cohesive energy is relative to free atoms, and not to free molecules.", "An organic compound can lie far above the hull and still keep, since its bonds change only over high barriers.", "A label such as C1 counts that element's sites, in the structure's order.", "The formation energy is relative to graphite, H₂ molecules, O₂ molecules and N₂ molecules.", "In a crystal of molecules, the gap in r²SCAN+rVV10 was typically 35 to 45% narrower than by G₀W₀ in our tests."], "structure": {"cell": {"a": 5.914, "b": 5.963, "c": 7.416, "beta": 111.28}, "sites": [["C", "2e", 0.0889, 0.25, 0.3326], ["C", "2e", 0.6377, 0.25, 0.0702], ["C", "2e", 0.6806, 0.25, 0.2666], ["C", "2e", 0.8055, 0.25, 0.8066], ["C", "2e", 0.8407, 0.25, 0.0178], ["H", "2e", 0.2702, 0.25, 0.4423], ["H", "2e", 0.4552, 0.25, 0.9636], ["H", "2e", 0.5346, 0.25, 0.3217], ["H", "2e", 0.9625, 0.25, 0.621], ["O", "2e", 0.0071, 0.25, 0.771], ["O", "2e", 0.6018, 0.25, 0.683], ["N", "2e", 0.067, 0.25, 0.1482], ["N", "2e", 0.906, 0.25, 0.3976]], "relaxed_in": "r²SCAN+rVV10", "before_relaxation": {"source": "a measured one from the Crystallography Open Database", "space_group": "P2_1/m", "cell": {"a": 6.008, "b": 6.352, "c": 7.483, "beta": 112.2}, "sites": [["C", "2e", 0.0847, 0.25, 0.3311], ["C", "2e", 0.6416, 0.25, 0.0672], ["C", "2e", 0.6868, 0.25, 0.2631], ["C", "2e", 0.8036, 0.25, 0.8063], ["C", "2e", 0.8398, 0.25, 0.0171], ["H", "2e", 0.2401, 0.25, 0.424], ["H", "2e", 0.486, 0.25, 0.9747], ["H", "2e", 0.5573, 0.25, 0.3024], ["H", "2e", 0.967, 0.25, 0.626], ["O", "2e", 0.0036, 0.25, 0.7735], ["O", "2e", 0.6049, 0.25, 0.6835], ["N", "2e", 0.0647, 0.25, 0.1476], ["N", "2e", 0.9072, 0.25, 0.3961]]}}, "values": {"formation_energy_eV_per_atom": -0.301, "energy_above_hull_meV_per_atom": 229, "cohesive_energy_eV_per_atom": 5.16, "band_gap_eV": 3.09, "gap_is_direct": true, "least_direct_gap_eV": 3.09, "density_g_per_cm3": 1.69, "volume_Å3_per_atom": 9.37, "magnetic_order": "none", "dimensions_of_bonding": 0, "is_polar": false, "nearest_neighbours_Å": {"H–O": 1.05, "C–H": 1.08, "C–O": 1.22, "C–N": 1.33}, "neighbours": {"C1": "1 H at 1.09 Å and 2 N at 1.33 Å (N–C–N 126°)", "C2": "1 H at 1.08 Å and 2 C at 1.38 and 1.39 Å (C–C–C 117°)", "C3": "1 H at 1.08 Å, 1 N at 1.33 Å and 1 C at 1.38 Å (N–C–C 121°)", "C4": "2 O at 1.22 and 1.31 Å (125° apart) and 1 C at 1.50 Å", "C5": "1 N at 1.34 Å and 2 C at 1.39 and 1.50 Å", "H1, H2 and H3": "1 C at 1.08 to 1.09 Å", "H4": "1 O at 1.05 Å, facing 1 N at 1.57 Å (O–H···N 178°)", "O1": "1 H at 1.05 Å and 1 C at 1.31 Å", "O2": "1 C at 1.22 Å", "N1 and N2": "2 C at 1.33 to 1.34 Å (116 to 118° apart)"}, "lowest_mixture_of_other_formulas": [{"formula": "NH4HCO3", "space_group": "Pccn", "share_of_atoms": 0.385, "formation_energy_eV_per_atom": -0.965, "structure_is_from": "the Materials Project"}, {"formula": "C", "share_of_atoms": 0.327}, {"formula": "NH4CH2O2N", "space_group": "Ibam", "share_of_atoms": 0.211, "formation_energy_eV_per_atom": -0.731, "structure_is_from": "the Materials Project"}, {"formula": "N2", "space_group": "P4_2/mnm", "share_of_atoms": 0.077, "formation_energy_eV_per_atom": -0.047, "structure_is_from": "the Materials Project"}], "energy_above_that_mixture_meV_per_atom": 229}, "measured": ["Measured at an unlisted temperature: a = 6.008 Å, b = 6.352 Å, c = 7.483 Å and β = 112.20° (Kiegiel et al., Acta Crystallographica E, 2013; COD 2237770). The relaxed volume is 7.8% smaller. In the measured cell, the relaxed fractional coordinates put every atom but H within 0.06 Å of its measured place, and every H within 0.24 Å. A measured place of H is often rough, above all where it was found with X-rays, which hardly see H and put it too near the atom that it is bonded to.", "Measured: volume 10.17 Å³/atom (293 K, diffraction)."], "notes_on_the_results": {"notes": ["DFT reaches this structure both by itself and after a learned potential has taken the relaxation's first steps. No distortion of lower symmetry was looked for, except any that an order of spins or orbitals brings, so the crystal may be unstable against one.", "Its volume ends 8% smaller and its cell's b ends 6% shorter than in the measured structure from which it began. The calculation leaves out thermal and zero-point expansion.", "The strongest bonds, judged by their lengths, form separate C₅H₄O₂N₂ groups, and the shortest contact between those is H–N at 1.57 Å. Between atoms other than H it is O–N at 2.61 Å.", "Another structure of this formula, a measured one (COD 2214203) in space group Pnma, made of separate C₅H₄O₂N₂ molecules whose atoms are bonded differently, lies 15 meV per atom above the crystal.", "No moments survive from a start with parallel spins.", "The band gap is direct, at the zone-boundary point k = (0, 0, 0.5). The valence bands are as high at a point near k = (0.19, 0, 0.41), to within 0.01 eV. Here k is in the reciprocal axes of the conventional cell."]}, "run_times": {"relaxation_and_ground_state": ["r²SCAN+rVV10 single point, 2 runs (26 atoms, 36 k-points, spin-polarised): 6 to 8 s each on 16 vCPUs (Intel Xeon).", "r²SCAN+rVV10 relaxation, 5 runs (26 atoms): from 4 s (36 k-points, 2 steps) to 16 s (36 k-points, 11 steps) on 16 vCPUs, summing to 50 s.", "r²SCAN+rVV10 single point with band energies, 2 runs (26 atoms, 36 k-points): 10 s (bands at 18 k-points) and 11 s (bands at 107 k-points) on 16 vCPUs (Intel Xeon).", "Together these used 23 vCPU-minutes."]}}